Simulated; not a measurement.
{"material": "amorphous SiO₂/largely crystalline HfO₂ with an oxide layer of 50% Nd and 50% Sc", "family": "dipole layers between amorphous silica and largely crystalline hafnia", "design": {"dopant": "Sc", "codopant": "Nd", "share": 50}, "added_cations_1e14_per_cm2": {"Nd": 3.63, "Sc": 3.63}, "method": "Learned potentials made this structure. NEP89 quenched the two films, and PET-MAD relaxed them, and then, with every mass set to 25 u, melted the middle of the stack at 5000 K, held it at 3200 K for 4.5 ps, cooled it to 1400 K in 9 ps and then to 100 K, and relaxed it. r²SCAN in our DFT code at 500 eV (PAW, Γ point, dipole correction) then relaxed it for up to 12 steps, towards 0.12 eV/Å. Atoms tagged 0 stayed where the potentials put them, and those tagged 2 moved as one body. The undoped stacks' and crystalline oxides' values were calculated beforehand in our DFT code, with the same PAW files. A threshold shift is the vacuum step of a blank, which is the same stack with a layer of HfO₂, less this stack's. The learned potential is poor for open 4f shells, so it melted La in place of Nd, and only the DFT relaxation tells the two apart. There Nd is trivalent, with its 4f electrons held in the core, so their levels are left out of the gap.", "check_against_measurements": "This method missed its check: for six elements, differences between mean shifts were 0.32 V off, where 0.25 was allowed and predicting no change gives 0.44. That supports a large change's direction, and not its size. The other quantities are unchecked. No measured shift was compared for Nd. Measured with Sc alone, in other stacks: −0.05 V for a whole film of its oxide, with fixed charge taken out (Adachi et al., ECS Transactions 11(4), 157, 2007).", "limits": "There is no silicon channel, gate metal or fixed charge, and the layer was put at the interface by hand. The potentials have no explicit long-range electrostatics. PET-MAD's energies favour large dipoles more than r²SCAN's do, so it probably exaggerates differences between layers. The slab's free faces can set its gap. The melt's height is fixed by an assumed volume for each oxide, which the added thickness mostly repeats.", "note": "This is one small glass. Its step scatters from glass to glass by 0.6 to 1.2 V, depending on the layer, so only the mean of many is a prediction. A state's shares are as our DFT code divides it among the atoms, and another division would give other shares.", "caution": "Some of these results are doubtful; see the notes after them.", "zero_of_the_shifts": "The blank only adds HfO₂ to HfO₂, which should shift nothing, yet its vacuum step lies 0.26 ± 0.05 V from that of the stack with no layer, for an unknown cause. So the zero of these shifts is unsure by about that much, and those from the blank were mostly more negative than the measured ones.", "threshold_shift_of_all_cells_V": {"mean": -0.433, "standard_error": 0.063, "cells": 128, "mean_from_the_stack_with_no_layer": -0.168}, "r2SCAN": {"vacuum_step_hafnia_less_silica_eV": 1.117, "slab_gap_eV": 0.828, "highest_filled_state_shares": {"Si": 0.01, "O": 0.95, "Hf": 0.02, "Nd": 0.01, "Sc": 0.01}, "lowest_empty_state_shares": {"Si": 0.54, "O": 0.46, "Hf": 0.0, "Nd": 0.0, "Sc": 0.0}, "threshold_shift_V": -2.912, "largest_force_left_eV_per_angstrom": 0.12, "dopants": {"Nd": {"effective_coordination_number": 5.22, "oxygen_bond_angstrom": 2.365, "share_of_its_oxygens_on_Si": 0.32, "share_of_its_oxygens_on_Hf": 0.58}, "Sc": {"effective_coordination_number": 4.56, "oxygen_bond_angstrom": 2.074, "share_of_its_oxygens_on_Si": 0.28, "share_of_its_oxygens_on_Hf": 0.67}}, "Si_O_Si_bridges": 42, "oxygens_on_one_Si": 10, "O_O_bonds": 0}, "structure_from_the_learned_potentials": {"cell_angstrom": [10.5, 10.5, 29.0], "elements": "Si O O Si O O Si O O O O O O O O O O O Si Si O Si O O O O Si Si O O Si O O Si Si O Si O Si Si O O O O Si Si O O O O O O O Si Si O O O Si Si Si O O Si O O O Si O O O Si O O O O Hf O O O O Hf O O O O Hf O O O O O O Hf O Hf O O Hf O O O O Hf Hf Hf Hf Hf O Hf Hf Hf Hf O Hf Hf Hf O Hf O O O O Hf O Hf O O O O O O O O O O Hf O O Hf O Hf O O O Nd Nd Sc O O O O O Nd Nd O O Sc O Sc O O O Sc", "tags": "00100110100011011001000010011011101100100111100001101101110010010111010111121121111211222212122221221222112121112122112211122111221212221122211211111111111111111111", "positions_angstrom": [[9.808, 4.388, 6.069], [6.827, 3.411, 7.863], [9.518, 7.113, 12.443], [0.954, 9.727, 6.517], [6.502, 7.398, 5.521], [3.832, 8.401, 9.555], [2.952, 4.43, 9.278], [2.878, 5.903, 8.425], [8.612, 7.416, 9.834], [0.759, 0.532, 5.531], [5.803, 4.938, 6.073], [9.678, 7.114, 7.524], [5.06, 5.083, 12.577], [5.128, 10.341, 10.909], [9.866, 4.404, 7.684], [3.042, 6.86, 12.382], [9.957, 0.608, 12.092], [4.779, 7.23, 7.358], [6.358, 0.833, 6.505], [8.679, 0.174, 11.22], [8.28, 4.0, 5.675], [10.03, 7.358, 5.961], [0.396, 3.266, 5.576], [7.738, 0.859, 7.403], [6.176, 4.768, 10.173], [0.888, 8.255, 5.835], [6.811, 3.658, 6.266], [8.39, 7.546, 11.447], [2.686, 9.413, 11.584], [4.859, 0.7, 7.221], [10.422, 3.541, 8.923], [4.409, 8.892, 13.485], [5.087, 1.833, 12.673], [3.263, 0.778, 7.655], [5.852, 3.515, 9.184], [3.119, 4.796, 10.818], [3.914, 7.117, 8.701], [10.159, 9.804, 7.539], [5.81, 1.291, 11.381], [6.037, 6.415, 6.716], [4.265, 3.652, 8.682], [7.228, 7.8, 15.226], [5.885, 2.153, 10.01], [1.547, 3.701, 8.952], [3.412, 5.278, 12.386], [0.844, 1.93, 6.381], [7.196, 6.24, 7.874], [6.655, 10.052, 5.524], [10.175, 5.834, 5.395], [1.05, 1.215, 14.291], [9.582, 3.114, 10.106], [2.39, 1.992, 6.944], [1.821, 8.452, 14.092], [3.669, 9.882, 10.401], [7.415, 8.677, 5.918], [8.131, 9.167, 11.634], [9.745, 2.902, 13.481], [3.188, 0.517, 9.295], [9.21, 0.554, 8.05], [8.287, 7.394, 8.293], [10.085, 1.269, 13.6], [6.299, 2.237, 5.66], [8.869, 8.301, 5.273], [2.982, 8.427, 12.937], [10.222, 1.77, 7.581], [7.522, 4.201, 12.449], [7.373, 0.988, 11.742], [6.476, 5.188, 11.749], [7.6, 8.695, 7.56], [9.0, 0.295, 9.625], [2.43, 9.941, 7.185], [8.321, 3.727, 13.829], [4.674, 2.639, 17.842], [9.753, 5.402, 20.09], [4.448, 5.103, 18.078], [6.28, 8.954, 23.715], [6.251, 3.959, 18.201], [2.783, 5.512, 20.069], [2.782, 8.957, 23.717], [2.738, 9.211, 16.411], [9.829, 7.01, 18.187], [9.837, 9.102, 18.339], [2.603, 2.532, 19.386], [4.527, 6.552, 21.713], [1.012, 8.476, 19.408], [10.353, 8.891, 16.325], [4.525, 2.554, 23.289], [9.778, 6.515, 23.674], [1.029, 9.276, 21.904], [2.779, 3.702, 23.727], [4.253, 6.622, 15.458], [6.276, 1.261, 23.66], [7.821, 2.594, 17.744], [2.779, 10.391, 22.184], [1.021, 1.306, 21.704], [6.281, 10.392, 22.187], [4.525, 1.301, 21.703], [2.686, 3.336, 16.029], [9.78, 10.396, 22.19], [9.78, 8.959, 23.722], [6.324, 2.636, 19.777], [4.53, 9.274, 21.898], [8.029, 1.305, 21.708], [4.53, 7.808, 23.294], [0.99, 1.282, 19.618], [8.01, 1.369, 19.493], [1.026, 2.554, 23.294], [2.916, 3.867, 17.924], [6.274, 3.702, 23.717], [0.976, 6.419, 19.395], [8.097, 6.519, 19.395], [9.663, 3.899, 17.895], [8.032, 7.808, 23.294], [4.339, 8.354, 19.315], [6.277, 5.142, 22.193], [2.778, 5.143, 22.199], [4.561, 6.456, 19.545], [8.382, 0.132, 17.819], [1.03, 7.81, 23.299], [9.777, 1.263, 23.664], [6.31, 5.405, 20.03], [2.714, 0.094, 20.101], [1.084, 5.83, 15.331], [9.779, 5.145, 22.2], [8.032, 6.554, 21.712], [2.485, 7.221, 15.836], [9.773, 0.073, 20.056], [6.316, 0.149, 19.94], [8.03, 4.028, 21.907], [8.033, 9.277, 21.902], [1.032, 4.673, 18.152], [2.779, 6.515, 23.67], [4.28, 0.085, 18.081], [2.775, 1.26, 23.655], [1.028, 4.029, 21.912], [6.282, 6.512, 23.664], [2.744, 9.212, 18.463], [1.04, 0.197, 17.896], [4.524, 4.025, 21.902], [8.027, 2.556, 23.294], [9.776, 3.705, 23.726], [4.55, 1.413, 19.502], [10.202, 3.033, 16.251], [1.025, 6.556, 21.716], [2.747, 4.303, 13.457], [9.585, 7.134, 14.763], [4.814, 3.079, 14.695], [8.027, 1.37, 16.047], [7.352, 2.669, 14.57], [6.217, 6.976, 18.013], [8.086, 8.473, 19.233], [6.016, 4.359, 16.13], [2.435, 7.061, 17.865], [6.244, 9.335, 17.851], [6.475, 9.577, 13.91], [9.077, 0.421, 14.562], [6.967, 6.747, 11.733], [1.084, 3.818, 14.925], [9.877, 2.541, 19.364], [6.089, 6.344, 16.089], [8.74, 5.028, 14.656], [6.393, 0.29, 15.797], [8.027, 5.086, 17.925], [1.164, 10.237, 15.754]]}, "structure_after_r2SCAN": {"cell_angstrom": [10.5, 10.5, 29.0], "elements": "Si O O Si O O Si O O O O O O O O O O O Si Si O Si O O O O Si Si O O Si O O Si Si O Si O Si Si O O O O Si Si O O O O O O O Si Si O O O Si Si Si O O Si O O O Si O O O Si O O O O Hf O O O O Hf O O O O Hf O O O O O O Hf O Hf O O Hf O O O O Hf Hf Hf Hf Hf O Hf Hf Hf Hf O Hf Hf Hf O Hf O O O O Hf O Hf O O O O O O O O O O Hf O O Hf O Hf O O O Nd Nd Sc O O O O O Nd Nd O O Sc O Sc O O O Sc", "tags": "00100110100011011001000010011011101100100111100001101101110010010111010111121121111211222212122221221222112121112122112211122111221212221122211211111111111111111111", "positions_angstrom": [[9.808, 4.388, 6.069], [6.827, 3.411, 7.863], [9.588, 7.076, 12.337], [0.954, 9.727, 6.517], [6.502, 7.398, 5.521], [3.932, 8.436, 9.5], [2.942, 4.42, 9.25], [2.878, 5.903, 8.425], [8.642, 7.488, 9.812], [0.759, 0.532, 5.531], [5.803, 4.938, 6.073], [9.678, 7.114, 7.524], [5.056, 5.232, 12.451], [5.195, 10.393, 10.773], [9.866, 4.404, 7.684], [3.072, 6.962, 12.112], [10.028, 0.77, 11.902], [4.779, 7.23, 7.358], [6.358, 0.833, 6.505], [8.706, 0.221, 11.194], [8.28, 4.0, 5.675], [10.03, 7.358, 5.961], [0.396, 3.266, 5.576], [7.738, 0.859, 7.403], [6.104, 4.952, 10.033], [0.888, 8.255, 5.835], [6.811, 3.658, 6.266], [8.434, 7.586, 11.428], [2.638, 9.514, 11.41], [4.859, 0.7, 7.221], [10.413, 3.532, 8.924], [4.369, 8.995, 13.27], [5.066, 1.686, 12.709], [3.263, 0.778, 7.655], [5.846, 3.59, 9.18], [3.142, 4.801, 10.753], [3.914, 7.117, 8.701], [10.159, 9.804, 7.539], [5.82, 1.327, 11.382], [6.037, 6.415, 6.716], [4.265, 3.652, 8.682], [7.224, 7.959, 14.964], [5.918, 2.295, 10.091], [1.534, 3.69, 8.923], [3.422, 5.378, 12.283], [0.844, 1.93, 6.381], [7.196, 6.24, 7.874], [6.655, 10.052, 5.524], [10.175, 5.834, 5.395], [1.217, 1.537, 13.953], [9.525, 3.057, 10.049], [2.39, 1.992, 6.944], [1.742, 8.497, 13.785], [3.722, 9.933, 10.324], [7.415, 8.677, 5.918], [8.227, 9.21, 11.675], [9.746, 3.118, 13.226], [3.197, 0.579, 9.266], [9.21, 0.554, 8.05], [8.287, 7.394, 8.293], [10.217, 1.526, 13.356], [6.299, 2.237, 5.66], [8.869, 8.301, 5.273], [2.96, 8.501, 12.716], [10.222, 1.77, 7.581], [7.512, 4.256, 12.17], [7.382, 0.983, 11.722], [6.443, 5.312, 11.631], [7.6, 8.695, 7.56], [8.957, 0.25, 9.591], [2.43, 9.941, 7.185], [8.26, 3.839, 13.6], [4.735, 2.678, 17.438], [9.774, 5.425, 19.614], [4.515, 5.148, 17.674], [6.312, 8.985, 23.25], [6.293, 4.027, 17.863], [2.815, 5.514, 19.591], [2.814, 8.987, 23.252], [2.679, 9.253, 15.992], [9.854, 7.061, 17.745], [9.863, 9.158, 17.927], [2.654, 2.564, 19.007], [4.558, 6.582, 21.248], [1.056, 8.523, 18.944], [10.308, 8.949, 15.925], [4.557, 2.584, 22.824], [9.81, 6.546, 23.209], [1.06, 9.306, 21.439], [2.81, 3.733, 23.261], [4.278, 6.689, 15.092], [6.308, 1.291, 23.195], [7.862, 2.661, 17.41], [2.811, 10.422, 21.718], [1.053, 1.336, 21.239], [6.312, 10.422, 21.722], [4.556, 1.331, 21.238], [2.743, 3.322, 15.796], [9.812, 10.426, 21.725], [9.812, 8.989, 23.256], [6.339, 2.661, 19.4], [4.561, 9.304, 21.433], [8.061, 1.335, 21.242], [4.562, 7.838, 22.828], [1.021, 1.335, 19.171], [8.034, 1.401, 19.089], [1.058, 2.584, 22.829], [2.938, 3.976, 17.646], [6.305, 3.733, 23.251], [1.005, 6.479, 18.975], [8.109, 6.584, 18.963], [9.678, 3.977, 17.558], [8.063, 7.838, 22.829], [4.426, 8.452, 18.844], [6.309, 5.173, 21.728], [2.809, 5.173, 21.734], [4.593, 6.548, 19.078], [8.4, 0.179, 17.401], [1.061, 7.84, 22.834], [9.808, 1.294, 23.199], [6.337, 5.46, 19.583], [2.758, 0.127, 19.628], [1.038, 5.892, 15.073], [9.81, 5.176, 21.735], [8.064, 6.584, 21.246], [2.502, 7.25, 15.484], [9.816, 0.101, 19.602], [6.345, 0.164, 19.465], [8.061, 4.058, 21.442], [8.065, 9.307, 21.436], [1.054, 4.749, 17.719], [2.811, 6.545, 23.205], [4.326, 0.145, 17.565], [2.806, 1.291, 23.19], [1.06, 4.06, 21.447], [6.314, 6.542, 23.199], [2.805, 9.277, 18.013], [1.04, 0.275, 17.432], [4.556, 4.055, 21.436], [8.059, 2.587, 22.828], [9.808, 3.735, 23.261], [4.59, 1.416, 19.058], [10.136, 3.054, 15.914], [1.056, 6.587, 21.251], [2.624, 4.459, 13.27], [9.591, 7.114, 14.626], [4.996, 2.514, 14.969], [8.221, 1.481, 15.764], [7.41, 2.657, 14.279], [6.246, 7.03, 17.569], [8.108, 8.529, 18.791], [6.022, 4.316, 15.8], [2.551, 7.1, 17.503], [6.305, 9.363, 17.429], [6.442, 9.621, 13.667], [9.41, 0.563, 14.392], [6.973, 6.861, 11.662], [1.225, 3.83, 14.65], [9.92, 2.581, 18.98], [6.144, 6.302, 15.64], [8.406, 5.182, 14.455], [6.386, 0.494, 15.455], [8.04, 5.152, 17.503], [1.085, 10.319, 15.342]]}, "notes_on_the_results": {"known_limit": "Where our DFT code holds a lanthanide's 4f shell in the core, it uses pslibrary's PAW files with an added f projector. That projector was set by agreement with VASP, so a repeat in VASP isn't wholly independent. "}, "run_times": ["melt and quench of 2 cells with the learned potential PET-MAD, 64 runs (164 atoms): 2,202 to 6,378 s each on 4 vCPUs (AMD EPYC, Intel Xeon).", "r²SCAN relaxation in our DFT code, 128 runs (164 atoms): 132 to 704 s each on 16 vCPUs (AMD EPYC, Intel Xeon).", "HSE06 single point in our DFT code, 4 runs (164 atoms): 435 to 778 s each on 16 vCPUs (AMD EPYC)."]}